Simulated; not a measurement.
{"formula": "SrLa2WO7", "space_group": "P2_1/c", "property": "Seebeck coefficient against doping and temperature", "of": {"carriers": "electrons"}, "method": {"name": "Boltzmann equation at a constant relaxation time, on r²SCAN's bands with spin–orbit coupling", "program": "The DFT code and BoltzTraP2 26.3.1", "known_error": "In our only tests with gaps over 1 eV in r²SCAN, on three oxides and TiCoSb, whose gaps reach 2.2 eV, it fell short of all 14 measured coefficients, typically by a third. Our checks add no k-points between the lines that a note describes, so a value can occasionally be off by several times what they show, above all where many bands cross near an edge, as in a supercell."}, "notes": ["Each mass is that of one parabolic band with as many electrons and the same conductivity or Seebeck coefficient.", "The values without an axis are for grains of all orientations side by side. In so low a symmetry the axes are the conductivity's principal ones, which are found anew at each doping and temperature.", "While one sign of carrier conducts, the coefficient depends on how the relaxation time changes with energy, and not on its length. The second set of values has scattering in proportion to the density of states, which in doped crystals missed measurements by more, nearly always falling short, and sometimes had the wrong sign.", "Doping only moves the Fermi level in the static crystal's bands, which is crude at 10²¹ per cm³. Phonon drag and polarons are left out, and whether the crystal can be so doped or so heated isn't calculated.", "The remaining notes are on the crystal's structure and ground state.", "In a wide-gap oxide of Ti, V, Nb, Ta, Mo or W, the gap in r²SCAN is typically 0 to 15% below the measured edge of absorption, by our tests."], "caution": "Some of these results are doubtful; see the notes after them.", "structure": {"cell": {"a": 8.849, "b": 5.786, "c": 12.675, "beta": 105.13}, "sites": [["Sr", "4e", 0.011, 0.0142, 0.365], ["La", "4e", 0.2991, 0.515, 0.4173], ["La", "4e", 0.4297, 0.014, 0.6306], ["W", "4e", 0.212, 0.0382, 0.1646], ["O", "4e", 0.0009, 0.5538, 0.3353], ["O", "4e", 0.1809, 0.2441, 0.0359], ["O", "4e", 0.1941, 0.7266, 0.5748], ["O", "4e", 0.2412, 0.1584, 0.7412], ["O", "4e", 0.259, 0.6139, 0.8022], ["O", "4e", 0.4359, 0.0533, 0.178], ["O", "4e", 0.4951, 0.2411, 0.4896]], "relaxed_in": "r²SCAN", "starting_structure": "a calculated one from the Materials Project"}, "values": {"net_doping_per_cm3": [1e+18, 1e+19, 1e+20, 1e+21], "seebeck_coefficient_microvolt_per_K": {"300 K": [-714, -516, -320, -140], "600 K": [-789, -590, -392, -196], "900 K": [-819, -620, -422, -223]}, "seebeck_coefficient_with_scattering_by_density_of_states_microvolt_per_K": {"300 K": [-641, -443, -248, -83], "600 K": [-750, -552, -355, -168], "900 K": [-798, -600, -402, -207]}, "seebeck_coefficient_by_axis_microvolt_per_K": {"best conducting": {"300 K": [-694, -495, -298, -112], "600 K": [-830, -631, -433, -235], "900 K": [-849, -650, -452, -251]}, "second": {"300 K": [-759, -561, -366, -188], "600 K": [-754, -556, -357, -157], "900 K": [-782, -584, -385, -184]}, "third": {"300 K": [-693, -495, -298, -109], "600 K": [-756, -558, -359, -160], "900 K": [-787, -589, -390, -190]}}, "conductivity_over_relaxation_time_1e18_per_ohm_m_s": {"300 K": [0.0045, 0.045, 0.44, 3.4], "600 K": [0.0026, 0.026, 0.26, 2.3], "900 K": [0.0019, 0.019, 0.19, 1.8]}, "conductivity_over_relaxation_time_by_axis_1e18_per_ohm_m_s": {"best conducting": {"300 K": [0.006, 0.06, 0.57, 4.1], "600 K": [0.0036, 0.036, 0.36, 3.5], "900 K": [0.0031, 0.031, 0.31, 3.0]}, "second": {"300 K": [0.0043, 0.043, 0.42, 3.9], "600 K": [0.0028, 0.028, 0.27, 2.3], "900 K": [0.0017, 0.017, 0.17, 1.5]}, "third": {"300 K": [0.0033, 0.033, 0.32, 2.3], "600 K": [0.0016, 0.016, 0.15, 1.3], "900 K": [0.00097, 0.0097, 0.095, 0.83]}}, "fermi_level_above_the_conduction_band_bottom_eV": {"300 K": [-0.16, -0.1, -0.04, 0.03], "600 K": [-0.38, -0.26, -0.14, -0.01], "900 K": [-0.62, -0.44, -0.26, -0.07]}, "conductivity_mass_in_electron_masses": {"300 K": [6.2, 6.2, 6.4, 8.2], "600 K": [11, 11, 11, 12], "900 K": [15, 15, 15, 16]}, "seebeck_mass_in_electron_masses": {"300 K": [5.5, 5.5, 5.5, 5.6], "600 K": [4.9, 4.9, 4.9, 4.7], "900 K": [4.1, 4.1, 4.1, 3.9]}, "highest_power_factor_over_relaxation_time_1e10_W_per_m_K2_s": {"300 K": 7.1, "600 K": 9.0, "900 K": 8.7}, "doping_at_that_power_factor_per_cm3": {"300 K": 6e+20, "600 K": 1e+21, "900 K": 1e+21}, "seebeck_coefficient_at_that_power_factor_microvolt_per_K": {"300 K": -176, "600 K": -196, "900 K": -223}, "gap_of_these_bands_eV": 3.43}, "ground_state": {"method": "r²SCAN", "program": "dft", "energy_above_hull_meV_per_atom": 0, "magnetic_order": "none"}, "notes_on_the_results": {"notes": ["The electrons are so heavy that they may hop rather than move in bands, which the calculation assumes.", "The bands have a gap of 3.43 eV, against a gap of 3.48 eV without spin–orbit coupling. r²SCAN puts empty f bands too low and filled ones too high, so these results would be unreliable if the narrow f bands of La lay near a band edge, which this calculation doesn't tell.", "The sums count the calculated bands' states within 1.2 eV of the band edges, with BoltzTraP2's limit on the Fermi function's argument (fd._FD_XMAX) set to 60. For the second set, our script finds the mean squared velocity at each energy in bins of 0.005 meV, on up to eight randomly shifted k-meshes.", "BoltzTraP2 interpolated the bands from 620 k-points that symmetry leaves distinct, and misses further points near the edges by about 1 meV. The crystal's lattice planes lie up to 12.2 Å apart, so each k-point near a band edge was put on a line of 16 across the zone, at right angles to those planes. As a check, the sums were repeated with lines of half as many, and with a Fourier series that is smoother from one line to the next, each time with other random shifts. That changes the given tables of Seebeck coefficients and conductivities by 4% or less, with a coefficient's size taken as at least 86 μV/K and at most 500.", "The highest power factor is sought among the dopings of 10¹⁷ to 10²¹ per cm³ that give the coefficient the carriers' own sign, and leave the Fermi level within 0.5 eV of the gap. At 600 and 900 K it is still rising at one of those limits."]}, "run_times": {"this_property": ["r²SCAN+SOC single point with band energies, 2 runs (44 atoms, 18 k-points): 95 s (bands at 25 k-points) and 3.5 min (bands at 62 k-points) on 16 vCPUs (Intel Xeon).", "r²SCAN+SOC single point with band energies, 6 runs (44 atoms, 18 k-points): from 6.7 min to 10 min (both of those: bands at 96 k-points) on 16 vCPUs (Intel Xeon), summing to 52 min.", "BoltzTraP2, band interpolation and Boltzmann transport, 3 runs (44 atoms, 41 bands): from 22 s (316 irreducible k-points) to 31 s (620 irreducible k-points) on 4 vCPUs (AMD EPYC), summing to 82 s.", "Together these used 15 vCPU-hours."]}}